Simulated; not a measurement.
{"formula": "AgGaS2", "space_group": "I-42d", "property": "point defect", "of": {"defect": "Mg on Ga's site"}, "method": {"name": "r²SCAN supercell at one k-point, searched from several starting structures in PBEsol, corrected for its size, and set against HSE06's band edges, with the energies of the states that are stable or nearly so from a larger supercell of 96 atoms", "program": "VASP 6.6.1, with our DFT code for the band edges and the permittivity, and pydefect 0.10.1 for the correction", "known_error": "Twenty-four acceptors' levels were 0.26 eV from measured ones on average, and mostly too deep; formation energies were 0.5 eV off for Schottky and Frenkel pairs, nearly all in halides, and a like calculation of neutral oxygen vacancies was 0.8 eV off; those tests had no larger supercell, with which 21 acceptors' error fell from 0.22 to 0.16 eV."}, "notes": ["Charges from +1 to −1 were calculated, in a supercell of 48 atoms whose images lie 10.5 Å apart. There, at one mean-value k-point, away from Γ, VASP relaxed 17 defect structures with PBEsol, and then, with r²SCAN, the best at each charge that the defect held. A relaxation stops, often at its first step in the second functional, once it is predicted to gain under 4 meV more in the first or 8 meV in the second, and that gain is counted. One that runs out of steps may have up to 50 meV left. The size correction (after Kumagai and Oba) uses a static permittivity of 9.0 to 9.1 by axis.", "The remaining notes are on the crystal's structure and ground state.", "r²SCAN puts Cu's and Ag's filled d levels too high, so such a compound's gap is typically 0.6 to 1.1 eV too narrow, and can close."], "caution": "Some of these results are doubtful; see the notes after them.", "structure": {"cell": {"a": 5.756, "c": 10.392}, "sites": [["Ag", "4a", 0, 0, 0], ["Ga", "4b", 0, 0, 0.5], ["S", "8d", 0.2893, 0.25, 0.125]], "relaxed_in": "r²SCAN", "starting_structure": "a calculated one from the Materials Project"}, "values": {"host_band_gap_eV": 2.25, "stable_charges": [0, -1], "transition_levels": [{"charges": "0/-1", "above_valence_band_eV": 0.11, "below_conduction_band_eV": 2.14, "kind": "probably a shallow acceptor"}], "formation_energy_with_fermi_level_at_valence_band_top_eV": {"+1": 1.36, "0": 1.21, "-1": 1.32}, "formation_energy_with_fermi_level_in_mid_gap_eV": 0.19, "growth_for_these_energies": {"favours_the_defect": "most", "chemical_potentials_from_elements_at_0_K_eV": {"Mg": -3.32, "Ga": -2.29}, "in_equilibrium_with": ["solid AgS₂ (structure by analogy)", "solid Ag₂S from the Materials Project", "solid MgS from the Materials Project"]}, "unpaired_electrons": {"0": 1, "-1": 0}}, "ground_state": {"method": "r²SCAN", "program": "our DFT code", "energy_above_hull_meV_per_atom": 0, "magnetic_order": "none"}, "notes_on_the_results": {"notes": ["Aligned by the mean electrostatic potential, HSE06's valence-band top lies 0.49 eV below r²SCAN's, and its conduction-band bottom 0.22 eV above r²SCAN's, whose gap is 1.54 eV with the supercell's settings. Unless it is said below, a deep level stays put while those edges move, so its depth changes by that edge's shift.", "With r²SCAN, VASP also relaxed the states that are stable or nearly so in a larger supercell, of 96 atoms whose images lie 13.2 Å apart, and corrected them likewise. That changed their energies by −0.04 eV at +1, −0.03 eV at 0 and 0.00 eV at −1. The results include those changes, while the structures and any other state's energy are the first cell's. Counting from the valence-band top, the first cell alone gave (0/−1) at 0.08 eV.", "No positive state was found to be stable in the gap (though the crossing (+1/0) lies only 0.15 eV inside the valence band). At a charge of 0 the hole has a wide orbital made of the band's own states, so that hole's energy is counted from the valence-band top, and moves with it from r²SCAN to HSE06.", "At a charge of −1, it has 4 S at 2.39 Å, where Ga had 4 S at 2.29 Å. At a charge of 0, with one unpaired electron, it has 4 S at 2.40 Å, where Ga had 4 S at 2.29 Å.", "At a charge of +1 it or the atoms near it can rearrange, but the best such structure that was found misses being stable by 0.15 eV where it comes nearest: it has 4 S at 2.32 to 2.49 Å, where Ga had 4 S at 2.29 Å, and lies 0.6 Å off the site, and 2 S atoms have moved 0.9 Å off their sites.", "At a charge of 0 at least one starting structure didn't settle, or rearranged the whole cell, and is left out.", "These further numbers aren't settled. At a charge of 0 the search for a trapped hole found one that is bound by 0.43 eV, but only 22% of it lies on its leading atom. The distortion that traps the hole costs 0.14 eV, so that its light would peak at 1.68 eV.", "With the Fermi level less than 0.93 eV below the conduction-band bottom its energy is below zero, so it would form until it had pushed the Fermi level back.", "The level (0/−1) is probably shallow, since nearly all of its depth is the correction for the cell's size. Only the nearest neighbours are listed, so longer bonds may be left out.", "The remaining notes are on the crystal's structure and ground state.", "The crystal's relaxation began in space group Cc with 8 atoms in the primitive cell, and ended within 0.03 Å of the higher symmetry of space group I-42d."]}, "run_times": {"this_property": ["Our DFT code, r²SCAN single point, 2 runs (8 atoms): 5 s (60 k-points) and 11 s (245 k-points) on 4 vCPUs (AMD EPYC).", "Our DFT code, HSE06 single point with band energies (8 atoms, 60 k-points, bands at 5 k-points): 75 s on 16 vCPUs (AMD EPYC).", "Our DFT code, r²SCAN single point with band energies (8 atoms, 5×5×5 k-mesh, bands at 4 k-points): 12 s on 4 vCPUs (AMD EPYC).", "Our DFT code, r²SCAN DFPT Γ-point phonons, permittivity and Born charges with their ground state (8 atoms, 100 k-points, further k-points of its own for the field's response): 51 s on 16 vCPUs (AMD EPYC).", "pydefect, finite-size charge corrections, 20 runs: 2 to 3 s each on 4 vCPUs, summing to 48 s.", "Its runs, timed or not, include those on the perfect crystal, and any on an element, but not those behind its hull of competing phases."]}}